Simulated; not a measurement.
{"series": "The Ti vacancy on TiSi2 (C49)", "what_changes": "the face", "about": "These values are gathered from the members' own records, and the series may have further members that aren't given here. A pair of members is compared in the methods that have both. The methods disagree on it if two put it in opposite orders, each by more than any stated margin, and it's otherwise too close to tell if one is within that margin. Signs are counted likewise. A percentage is null where the mean size is within the margin. Agreement between methods doesn't show that they're right.", "quantities": [{"quantity": "its migration barrier in the easiest direction, in eV", "methods_and_checks": ["Plane-wave DFT, on the structures of each member's meta-GGA, which began from a learned potential's search. PBEsol and RPBE are single points. A migration barrier is the highest saddle of the lowest route found on which the defect advances without end, over the lowest form that has the same atoms, which needn't lie on that route. The faces are bare and relaxed, and are ideal cuts unless a note says otherwise. A plane's energy here is the mean of an ideal cut's two sides, so a single face of another plane can be lower. This method missed its lab check. The main method differed from 11 measured barriers of a metal's own adatom, on faces of Al, Cu, Ir, Rh and W, by 22% on average (9 too high), and gave no value for 1 more. Our limit for passing is 20%. Vacancies, formation energies and compounds' faces are unchecked."], "members": [{"member": "(001)", "note": "Its cell has 216 sites. In r²SCAN the Ti vacancy on (001) rests at 0 K as Si vacancy, Ti vacancy and Si adatom, which is 0.43 eV lower, and its barrier counts from there. From the route's own lowest form its barrier is 1.95 eV in r²SCAN. On the potential it also had a lower form that was too wide, deep or tangled to be followed. The search found other magnetic states, lower by up to 0.09 eV in r²SCAN. Their energies are used, but their structures weren't relaxed again. r²SCAN tends to overstate metals' magnetism. In r²SCAN the Si adatom on (001) forms for under 0.15 eV, so in equilibrium this face wouldn't stay as it was cut. In r²SCAN the Ti vacancy on (001) forms for under 0.15 eV, so in equilibrium this face wouldn't stay as it was cut.", "r²SCAN": 2.36, "PBEsol": 2.46, "RPBE": 2.23}, {"member": "(021)", "note": "Its cell has 216 sites. In r²SCAN the Ti vacancy on (021) rests at 0 K as Si vacancy, Ti vacancy and Si adatom, which is 0.61 eV lower, and its barrier counts from there. From the route's own lowest form its barrier is 1.93 eV in r²SCAN. The potential's search left paths untried or unsettled that might be lower. We chose this cut among ideal ones. In r²SCAN the Si adatom on (021) forms for under 0.15 eV, so in equilibrium this face wouldn't stay as it was cut.", "r²SCAN": 2.59, "PBEsol": 2.55, "RPBE": 2.38}, {"member": "(130)"}]}, {"quantity": "its activation energy in the easiest direction, with its effective formation from the bulk at the exact composition, in eV", "methods_and_checks": ["Plane-wave DFT, on the structures of each member's meta-GGA, which began from a learned potential's search. PBEsol and RPBE are single points. A migration barrier is the highest saddle of the lowest route found on which the defect advances without end, over the lowest form that has the same atoms, which needn't lie on that route. The faces are bare and relaxed, and are ideal cuts unless a note says otherwise. A plane's energy here is the mean of an ideal cut's two sides, so a single face of another plane can be lower. This method missed its lab check. The main method differed from 11 measured barriers of a metal's own adatom, on faces of Al, Cu, Ir, Rh and W, by 22% on average (9 too high), and gave no value for 1 more. Our limit for passing is 20%. Vacancies, formation energies and compounds' faces are unchecked."], "members": [{"member": "(001)", "note": "Its cell has 216 sites. In r²SCAN the Ti vacancy on (001) rests at 0 K as Si vacancy, Ti vacancy and Si adatom, which is 0.43 eV lower, and its barrier counts from there. From the route's own lowest form its barrier is 1.95 eV in r²SCAN. On the potential it also had a lower form that was too wide, deep or tangled to be followed. The search found other magnetic states, lower by up to 0.09 eV in r²SCAN. Their energies are used, but their structures weren't relaxed again. r²SCAN tends to overstate metals' magnetism. In r²SCAN the Si adatom on (001) forms for under 0.15 eV, so in equilibrium this face wouldn't stay as it was cut. In r²SCAN the Ti vacancy on (001) forms for under 0.15 eV, so in equilibrium this face wouldn't stay as it was cut.", "PBEsol": 2.93}, {"member": "(021)", "note": "Its cell has 216 sites. In r²SCAN the Ti vacancy on (021) rests at 0 K as Si vacancy, Ti vacancy and Si adatom, which is 0.61 eV lower, and its barrier counts from there. From the route's own lowest form its barrier is 1.93 eV in r²SCAN. The potential's search left paths untried or unsettled that might be lower. We chose this cut among ideal ones. In r²SCAN the Si adatom on (021) forms for under 0.15 eV, so in equilibrium this face wouldn't stay as it was cut.", "r²SCAN": 3.21, "PBEsol": 3.35, "RPBE": 2.98}, {"member": "(130)"}]}]}